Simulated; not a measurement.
{"formula": "K3NaHg2F9", "space_group": "P-3m1", "property": "relaxed structure and formation energy", "method": {"name": "r²SCAN", "program": "dft", "known_error": "On oxides and halides in our tests, it missed measured formation enthalpies by 0.07 eV per atom and volumes by 1% on average. Its competing phases and elements may have used any of our builds. Put on one zero, their energies agreed within 0.13 meV per atom in nine of ten, but about one magnetic run in fifty ended in another state."}, "notes": ["A learned potential took the relaxation's first steps, and DFT finished it. No distortion of lower symmetry was looked for, except any that an order of spins or orbitals brings, so the crystal may be unstable against one.", "The values with spin–orbit coupling rest on a further run, with no atom moved and the spins started along c. All the others leave it out.", "The hull is built from a list of measured and predicted phases of these elements, in the same method. Most of those were relaxed by a learned potential and then loosely by DFT, which in a few left the potential's cell as it was.", "The states at the Fermi level are averaged over about 0.1 eV.", "A label such as K1 counts that element's sites, in the structure's order.", "The formation energy is relative to bcc K, bcc Na, solid Hg and F₂ molecules.", "Our list of phases has no other structure of this formula, so none was compared.", "Without a U, r²SCAN can turn an insulating oxide or halide with moments into a metal.", "r²SCAN can give a metal moments that are too large, or that the real one lacks, and can choose the wrong order."], "caution": "Some of these results are doubtful; see the notes after them.", "structure": {"cell": {"a": 6.181, "c": 7.667}, "sites": [["K", "1a", 0, 0, 0], ["K", "2d", "1/3", "2/3", 0.3637], ["Na", "1b", 0, 0, 0.5], ["Hg", "2d", "1/3", "2/3", 0.8274], ["F", "3e", 0.5, 0, 0], ["F", "6i", 0.1661, 0.8339, 0.6669]], "relaxed_in": "r²SCAN", "before_relaxation": {"source": "a calculated one from the Alexandria database", "space_group": "P-3m1", "cell": {"a": 6.315, "c": 7.816}, "sites": [["K", "1a", 0, 0, 0], ["K", "2d", "1/3", "2/3", 0.3635], ["Na", "1b", 0, 0, 0.5], ["Hg", "2d", "1/3", "2/3", 0.8282], ["F", "3e", 0.5, 0, 0], ["F", "6i", 0.1667, 0.8333, 0.6674]]}}, "values": {"formation_energy_eV_per_atom": -2.265, "energy_above_hull_meV_per_atom": 28, "cohesive_energy_eV_per_atom": 3.1, "band_gap_eV": 0.0, "states_at_fermi_level_per_eV_per_atom": 0.16, "unenhanced_sommerfeld_coefficient_mJ_per_K2_per_mol_of_atoms": 0.38, "density_g_per_cm3": 4.66, "volume_Å3_per_atom": 16.91, "magnetic_order": "ferromagnetic", "kind_of_order_is_decided_in_this_method": false, "net_moment_μB_per_formula_unit": 1.0, "formation_energy_with_spin_orbit_eV_per_atom": -2.266, "band_gap_with_spin_orbit_eV": 0.0, "states_at_fermi_level_with_spin_orbit_per_eV_per_atom": 0.17, "dimensions_of_bonding": 3, "is_polar": false, "nearest_neighbours_Å": {"Hg–F": 2.17, "Na–F": 2.19, "K–F": 2.93}, "neighbours": {"K1": "12 F (6 at 3.09 and 6 at 3.11 Å) [KF₁₂ cuboctahedron]", "K2": "12 F (3 at 2.93, 6 at 3.10 and 3 at 3.31 Å) [KF₁₂ cuboctahedron]", "Na": "6 F at 2.19 Å [NaF₆ octahedron]", "Hg": "6 F (3 at 2.17 and 3 at 2.22 Å) [HgF₆ octahedron]", "F1": "2 Hg at 2.22 Å (180° apart) and 4 K (2 at 3.09 and 2 at 3.31 Å)", "F2": "1 Hg at 2.17 Å, 1 Na at 2.19 Å and 4 K (1 at 2.93, 2 at 3.10 and 1 at 3.11 Å)"}, "shortest_distances_of_other_pairs_Å": {"K–Hg": 3.56, "K–Na": 3.72}, "lowest_mixture_of_other_formulas": [{"formula": "K2HgF4", "space_group": "Pbam", "share_of_atoms": 0.467, "formation_energy_eV_per_atom": -2.409, "structure_is_by_analogy": true}, {"formula": "KHgF4", "space_group": "I4/mcm", "share_of_atoms": 0.4, "formation_energy_eV_per_atom": -1.938, "structure_is_by_analogy": true}, {"formula": "NaF", "space_group": "Fm-3m", "share_of_atoms": 0.133, "formation_energy_eV_per_atom": -2.951, "structure_is_from": "the Materials Project"}], "energy_above_that_mixture_meV_per_atom": 28}, "notes_on_the_results": {"notes": ["Through its 6 F, Na shares corners with 6 Hg. Through its 6 F, Hg shares corners with 3 Na and 3 Hg (Hg–F–Hg 180°). That count leaves out K.", "The magnetic order is undecided, since the lowest states are too close to rank with confidence.", "The Hg ions lie on a symmetry axis and, by a rough count from the net moment, may have their d level partly filled, and no run started from a Jahn–Teller distortion that alternates from ion to ion. So r²SCAN could have missed a gap that needs such a distortion, or an order of the orbitals or charges.", "Its Fermi level lies about 0.2 eV below a gap of about 2.6 eV, with 1 hole between them for every 15 atoms."]}, "run_times": {"relaxation_and_ground_state": ["The learned potential PET-MAD, first guess at the structure, which DFT may not use (15 atoms): 10 s on 4 vCPUs (AMD EPYC).", "r²SCAN single point, 5 runs (15 atoms): from 6 s (135 k-points, light settings) to 17 s (135 k-points, spin-polarised, light settings) on 4 vCPUs, summing to 53 s.", "r²SCAN single point, 9 runs (spin-polarised): from 11 s (30 atoms, 72 k-points, light settings) to 36 s (30 atoms, 243 k-points) on 16 vCPUs, summing to 3.1 min.", "r²SCAN relaxation (15 atoms, 144 k-points, spin-polarised, 5 steps): 20 s on 16 vCPUs (Intel Xeon).", "r²SCAN single point with band energies, 2 runs (15 atoms, 486 k-points, spin-polarised): 23 s (bands at 19 k-points) and 49 s (bands at 117 k-points) on 16 vCPUs (Intel Xeon).", "r²SCAN single point with density of states (15 atoms, 100 k-points, 800-point k-mesh for the density of states, spin-polarised): 10 s on 16 vCPUs (AMD EPYC).", "r²SCAN+SOC single point with density of states (15 atoms, 100 k-points, 800-point k-mesh for the density of states): 47 s on 16 vCPUs (Intel Xeon).", "Together these used 94 vCPU-minutes."]}}